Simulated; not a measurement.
{"film": "RhAl", "face": "RhAl(110)", "precursor": "[RhCl(PF3)2]2", "co_reactants": ["Al(CH3)3"], "about": "A calculated cycle of thermal atomic layer deposition (ALD), in growth on one face of the film itself, so it says nothing of nucleation on another material. Its values are calculated, and use a measurement only where they say so. The precursor and the process may never have been tried, and volatility wasn't calculated. * marks an adsorbed species, (g) a gas and (s) a solid. Formulas show which atoms are joined, and no multiple bonds.", "caveat": "In rev-vdW-DF2's tests of this slab with Cl, CO and an adatom, a finer k-mesh than the energies' moved an energy of adsorption by up to 0.04 eV (2.3%), a wider cell (where the site was the same) by 0.009 eV (0.5%), and more held layers by 0.06 eV (3.7%), where the percentages are of those energies' mean size.", "series": ["Thermal ALD on RhAl(110) with Al(CH3)3, in which the metal's precursor changes", "Thermal ALD on RhAl(110) from [RhCl(PF3)2]2, in which the co-reactant changes", "Thermal ALD from [RhCl(PF3)2]2 and Al(CH3)3, in which the film or its face changes"], "conditions": "[RhCl(PF3)2]2 at 10 Pa for 2 s, then Al(CH3)3 at 100 Pa for 10 s, each followed by 5 s in vacuum. Single RhCl(PF3)2 units are in equilibrium with larger molecules, which are taken to land as such units with no barrier. Single Al(CH3)3 units are in equilibrium with larger molecules, which are taken to land as such units with no barrier.", "method": {"slab": "The slab was cut from the crystal at rev-vdW-DF2's lattice (a = 2.990 Å), and is 6.4 Å thick, with its lowest 50% of atoms held and Al and Rh outermost. In rev-vdW-DF2 it had the lowest surface energy of 8 endings of 5 low-index faces that aren't polar, each in its smallest cell, at chemical potentials midway between those of the film's equilibria with its two neighbouring solids.", "dft": "Plane-wave PAW DFT in our DFT code. Each adsorbed fragment and each step was calculated alone on a slab about 11 to 14 Å wide. Learned potentials proposed poses and paths, and rev-vdW-DF2 gave the structures and the adsorbates' harmonic vibrations. r²SCAN+rVV10, optB88-vdW and RPBE are single points on those. optB88-vdW is close kin to rev-vdW-DF2, so their agreement shows little. RPBE has no dispersion, and can leave a molecule unbound on those structures, which acts as a false barrier to its landing, so its kinetics means little for bulky precursors.", "network": "The steps were listed by rule: the loss of each ligand, the scissions of small fragments, chosen transfers of H and of ligands, and the ways to volatile products. A step outside that list may be faster. A metal complex or silane that any of our cycles doses is taken only in the pose in which it lands, even where a step makes it on the face. Some have a form that is lower by 0.2 to about 2 eV, so such a step can be far too slow. No step here joins C* to C2*, which can matter. The co-reactant by itself runs on all this cycle's steps, which depend on the precursor's ligands, so its own deposit, and whether growth counts as self-limited, can differ greatly between cycles on one face.", "rates": "Harmonic transition-state theory, on the adsorbates' own modes less a saddle's lowest, with those under 50 cm⁻¹ raised to that, and ideal gases with their full entropy. There's no tunnelling, and equivalent paths count once. Diffusion and a molecule's landing in its adsorbed state are assumed to have no barrier. An atom joins or leaves a solid, with no barrier, as a bare adatom. On a flat face a lone one usually lies well above the solid, so the last ligand may leave more easily at a real step or island. A metal atom can also do so with one of the face's O, as at a kink, and in a further run with one halogen. Either can give etching, which may or may not be real. Where DFT's layers of a compound film's own elements, or of Al or Zn, gather into islands, atoms also pass straight between those and the solids, which can speed etching as well as growth, though a step's values are a lone adatom's. Other atoms first have to leave theirs.", "simulation": "Our own mean-field rate equations, with 15 sites a nm² and nothing fitted to measurements, ran from the clean face for up to 100 cycles. Residues can go on building up for thousands, so even a growth that isn't marked as still changing may later fall, or stop. By-products never return, one with a metal, Si or B but no C or H leaves no faster than its vapour pressure in that functional allows (where it isn't also a reactant, and the calculated solids and 100 Pa of O2 can make it up; RPBE's is often many powers of ten above the others', and can give false etching), and the face keeps its structure. In a cycle, residues stay on top and block the face, and a solid that their chemical potentials favour is only noted. The precursor was also run by itself, on the steps that all its cycles on this face share, and once more with its metal's carbides, nitrides, oxides and phosphides free to grow and one atomic layer of the film within reach. Any carbon of its own can also become graphite, with no barrier, in a third such run, and in no other. In those three its own O, and its N except on a nitride, are crowded as its other fragments are. No other solid has a surface of its own, so the model can miss the growth of an oxide that ends a real window. The cycles ended sooner only where they repeated exactly, or were very slow to integrate. Any others are marked as still changing if their deposit varied by over 5% plus 0.005 atoms a nm² in the last 30, unless they swing. A swing's mean can depend on the time steps. The metal and each calculated compound of the film's two elements can grow, with no barrier to nucleation or to mixing, though a bare metal atom reaches a compound only through its pure solid, and one atomic layer of the earlier film can react in each cycle, or in the whole of a reactant's run by itself. Many windows rest on that depth. Bare foreign adatoms that are under 1e-20 a site name no solid, unless the face also holds islands of them, or bare carbon chains. A gas whose solids weren't calculated is assumed to have another halide's vapour pressure: RhCl3 takes RhI3's. In rev-vdW-DF2 at 300 °C, 37 pairs of one metal's like chlorides, bromides and iodides, of which at least one was under 100 Pa, differed by a mean 0.8 powers of ten (6% of the free energy of vaporisation), and Mo's and Rh's fluorides by up to 4.", "crowding": "A fragment's binding weakens as in DFT's layers of it, or of one with the same two or more atoms other than H, and steeply beyond the densest, which a small cell can make too sharp for a large ligand. Any other, and NH3, is raised by the layer's spreading pressure times its van der Waals footprint, and if it's volatile by at most its binding. Any attraction in DFT's layers is left out, unless single atoms gather into islands. A gas with a calculated vapour pressure counts as volatile above 1e-4 Pa, a sharp switch that can itself start or stop the growth. Only this cycle's own layers lend their curves, so another cycle on this face may crowd the same fragment differently. A molecule that may lie on top of the layer takes almost no room, so one that evaporates slowly can pile up past a layer. A metal complex's saddle is raised as its reactants are, and any other by the mean of its two sides. There are no hydrogen bonds between unlike species, so NH3 and H2O are hindered too much. In 5678 of our rev-vdW-DF2 calculations of a fragment or a saddle in a layer of another, made after this rule was chosen, the mean rise was 0.52 eV, and 0.80 eV by this rule, whose mean error was 0.50 eV (77% of the rises' mean size). 40% of those layers were of O, CO, Cl or F, and 75% on pure metals. A full layer can jam, since a step's products need their whole size in it, which can give a false lack of growth. Growth can be very sensitive to those sizes: making one residue 7% smaller cut one cycle's a hundredfold, and giving fragments that differ only in H their own sizes, in place of one, moved some onsets by over 200 K, in several functionals alike. The model also assumes that H crowds only H, that bare metal atoms crowd only each other, that a co-reactant's own O, N, halogen, Si, B, Al or Zn species crowd only each other (but for O beside a halide or oxide precursor), and that all the rest crowd each other. In DFT's layers those groups do crowd each other. The assumption stands in for a real layer's defects and for reactions on top of it, so the groups' amounts can add up to more than a real face holds. One further run has a single group."}, "checks_against_measurements": ["This model missed our pass mark against published processes (70% of each outcome right, and temperatures within 50 K, better than guessing their median and 75% in order). So did an earlier version, whose cases guided its changes. It ran at its own doses, on flat faces, and is fitted to no case, but wasn't built blind to any. Growth counted, self-limited or not, at any temperature that the paper tried, unless one foreign solid stayed favoured. The figures are rev-vdW-DF2's. Its new cases are too few for a pass. Of 6 processes that grew the metal, it grew it in 3, but all of those are just old cases with one more dose. In 6 that grew an oxide or a nitride, it grew no metal, but nothing else either. For 7 precursors, its temperatures of decomposition were a mean 219 K from the published ones (42% of the absolute temperature; +162 K with its sign), or 120 K (23%; +40 K) if their carbon can become graphite, against 85 K for guessing their median. Many of the published ones are only upper bounds, and one is disputed. On the old cases, which are no test of the changes, it grew the metal in 19 of the 24 that did (RPBE in 4, and rev-vdW-DF2 in 2 if every adsorbate crowds every other), and wrongly in 3 of the 11 that didn't. It was off by 78 K (16%; +58 K) in 18 lowest reported temperatures of growth, against 47 K for guessing, and by 267 K (50%; +255 K) in 8 of decomposition, or 126 K (24%; +37 K) with graphite, against 86 K. Temperatures outside 50 to 650 °C count as those ends, and without graphite 9 of the 15 precursors didn't decompose below 650 °C. Most of the processes that grew the metal burn the ligands of Ru, Rh or Ir, and none confirms the model's growth from a chloride, or of a silicide or an aluminide.", "Against the tabulated enthalpies of 26 whole reactions of 12 precursors (halides, carbonyls and RuO₄), for each molecule of precursor, the mean absolute error was 1.57 eV (47% of the mean size) in rev-vdW-DF2, 1.59 (47%) in r²SCAN+rVV10, 1.94 (57%) in optB88-vdW and 1.76 (52%) in RPBE. Every one was too far uphill in every method, so the methods' spread doesn't show this error. VASP repeated three of them in all but RPBE, and was a further 0.05 to 0.36 eV uphill (2% to 13% of the error). In rev-vdW-DF2, 93 differences between them of over 0.3 eV (5.1 on average) were 15% off, and 95% had the right sign. So rev-vdW-DF2 missed our pass mark (0.5 eV and 15%). For 3 that burn two precursors' ligands, the mean absolute error was 5.53 eV (8.9% of the mean size) in rev-vdW-DF2, 4.46 (7.1%) in r²SCAN+rVV10, 5.67 (9.1%) in optB88-vdW and 4.88 (7.8%) in RPBE. So rev-vdW-DF2 missed our pass mark (the same).", "Against 15 barriers of small molecules on Ru, Rh, Ir and NiAl, derived from measurements (three are those of functionals that match molecular beams, one of them RPBE), the mean absolute error was 0.41 eV (46% of the mean size) in rev-vdW-DF2, 0.50 (55%) in r²SCAN+rVV10, 0.35 (39%) in optB88-vdW and 0.16 (18%) in RPBE. On average rev-vdW-DF2 put the 7 from the gas 0.56 eV (77%) too low, the 5 splittings on the surface 0.29 eV (31%) too low and the 3 recombinations 0.28 eV (22%) too high. In rev-vdW-DF2, 29 differences between them of over 0.2 eV (0.87 on average) were 58% off, and 86% had the right sign. So rev-vdW-DF2 missed our pass mark (0.2 eV and 25%, with differences under 50% off and 85% right in sign). RPBE met it. Trends between faces are barely tested. No measured case had a halogen, a precursor or a large ligand, or was on Mo or a silicide.", "Against 9 binding energies of H, O and small molecules on Ru, Rh and Ir, derived from measurements, the mean absolute error was 0.33 eV (29% of the mean size) in rev-vdW-DF2, 0.49 (43%) in r²SCAN+rVV10, 0.33 (29%) in optB88-vdW and 0.29 (25%) in RPBE. In rev-vdW-DF2, all of them were too strong. RPBE's error is mostly that of NH₃ and two alkanes, which it binds too weakly or not at all. In rev-vdW-DF2, 7 differences between them of over 0.2 eV (0.61 on average) were 25% off, and 100% had the right sign. So rev-vdW-DF2 missed our pass mark (0.2 eV and 25%, with differences under 50% off and 85% right in sign). Trends between faces are barely tested. No measured case had a halogen, a precursor or a large ligand, or was on Mo or a compound."], "this_network": {"fragments": 58, "steps": {"with a saddle": 69, "with no saddle on their lowest proposed path": 4, "with an estimated top": 7, "dropped, since a fragment of theirs falls apart by itself": 2}, "layers": 15}, "how_steps_are_given": "Each functional's list is the reaction energy and the barrier (electronic, in eV), and log10 of the rate constant per second at 200, 300 and 400 °C. All are for the bare face, and count from reactants that lie apart, so crowding changes them. A rate is the constant times each reactant's coverage, and a landing's is for one site at its dose's pressure. The bonds and the prefactor are rev-vdW-DF2's, and the prefactor goes with the electronic barrier at 300 °C. The lists of fastest steps rank only scissions, chosen transfers and desorption, and not additions or most other reverse steps, which may be faster.", "cycle": {"simulation": "rev-vdW-DF2's at 200 °C", "outcome": "self-limited growth, off the film's composition, with solid C favoured", "its last cycle's balance for each Rh atom, to two figures, without traces but with side reactions, which an endless supply of gas can make huge": "0.43 [RhCl(PF3)2]2(g) + 0.14 RhCl(PF3)2(g) + 0.74 Al(CH3)3(g) → 0.99 Rh(s) + 0.51 Al(CH3)2Cl(g) + 0.16 Al(CH3)Cl2(g) + 0.056 AlCl3(g) + 2 PF3(g) + 0.057 C2H4(g) + 0.17 C2H2(g) + 0.11 H2(g) + 0.58 CH4(g)", "route": "One closed route along that cycle's net flows, for one unit of Rh. Others run beside it, so its net reaction needn't be the balance.", "net": {"reaction": "1/2 [RhCl(PF3)2]2(g) + 1/2 Al(CH3)3(g) → Rh(s) + 1/2 Al(CH3)Cl2(g) + 2 PF3(g) + 1/6 C2H2(g) + 2/3 CH4(g)", "electronic energy, and free energy at 200, 300 and 400 °C with each gas at 1 bar, in eV": {"rev-vdW-DF2": [0.03, -1.79, -2.13, -2.47], "r²SCAN+rVV10": [0.58, -1.24, -1.58, -1.92], "optB88-vdW": [0.07, -1.75, -2.1, -2.44], "RPBE": [-0.1, -1.92, -2.26, -2.6]}, "agreement": "The functionals agree on the sign at 300 °C, where they differ by up to 0.68 eV, or 34% of its mean size.", "by_other_methods": {"about": "Enthalpy at 298 K, partly from measurement. The gases and the solid's free atoms are in each method, in Gaussians, with rev-vdW-DF2's vibrations. The atoms condense by their elements' measured enthalpies of sublimation (CRC Handbook, 2000), and a compound forms from its elements in rev-vdW-DF2. It has no spin–orbit coupling, whose lowering of a heavy atom would put deposition further downhill. No rate or simulation uses it. Against the tabulated enthalpies of 12 reductions of gaseous halides and oxides by H₂, the mean absolute error was 0.46 eV (20% of the mean size) in ωB97M-V, 0.55 (23%) in ωB97M(2) and 0.35 (15%) in CCSD(T). So ωB97M-V missed our pass mark (0.5 eV and 15%). On the 26 reactions by which the slabs' methods were checked, the mean absolute error was 0.72 eV (21% of the mean size) in ωB97M-V, 0.85 (25%) in ωB97M(2) and 0.32 (9.4%) in CCSD(T). On the 3 that burn ligands, the mean absolute error was 1.68 eV (2.7% of the mean size) in ωB97M-V, 1.68 (2.7%) in ωB97M(2) and 0.32 (2.1%) in CCSD(T) (on the 1 that gave a value). No scored case had Rh or Ir.", "enthalpy_at_25_°C_eV": {"ωB97M-V": -0.38, "ωB97M(2)": 0.15}}}, "doses": [{"dose": "[RhCl(PF3)2]2", "sum": "1/2 [RhCl(PF3)2]2(g) + 1/2 Al(CH3)* → Rh(s) + 1/2 Al(CH3)Cl2(g) + 2 PF3(g)", "steps": [{"step": "[RhCl(PF3)2]2(g) → 2 RhCl(PF3)2*", "times": "1/2", "rev-vdW-DF2": [-3.81, 0.0, 3.5, 3.5, 3.4], "r²SCAN+rVV10": [-4.15, 0.0, 3.5, 3.5, 3.4], "optB88-vdW": [-3.89, 0.0, 3.5, 3.5, 3.4], "RPBE": [-1.47, 0.0, 3.5, 2.3, 0.3]}, {"step": "RhCl(PF3)2* → Rh(PF3)2* + Cl*", "note": "Its lowest proposed path had no saddle. Any further barrier is the height of a pose on that path over the lowest one.", "rev-vdW-DF2": [-0.86, 0.0, 13.0, 13.1, 13.1], "r²SCAN+rVV10": [-0.91, 0.0, 13.0, 13.1, 13.1], "optB88-vdW": [-0.85, 0.0, 13.0, 13.1, 13.1], "RPBE": [-0.85, 0.0, 13.0, 13.1, 13.1], "log10_prefactor": 13.1}, {"step": "Rh(PF3)2* → Rh(PF3)* + PF3*", "rev-vdW-DF2": [0.05, 0.62, 6.0, 7.1, 7.9], "r²SCAN+rVV10": [-0.02, 0.59, 6.3, 7.3, 8.1], "optB88-vdW": [0.08, 0.68, 5.3, 6.6, 7.4], "RPBE": [-0.01, 0.83, 3.8, 5.3, 6.3], "bonds_at_the_saddle": "Rh–P 2.85 Å", "log10_prefactor": 12.5}, {"step": "Rh(PF3)* + Cl* → RhCl(PF3)*", "rev-vdW-DF2": [-0.16, 0.19, 10.4, 10.7, 11.0], "r²SCAN+rVV10": [-0.15, 9.8, 10.2, 10.6], "optB88-vdW": [-0.15, 0.17, 10.6, 10.9, 11.1], "RPBE": [-0.12, 0.19, 10.4, 10.8, 11.0], "bonds_at_the_saddle": "Rh–Cl 4.33 Å", "log10_prefactor": 12.4}, {"step": "RhCl(PF3)* → RhCl* + PF3*", "rev-vdW-DF2": [0.29, 0.82, 3.9, 5.4, 6.5], "r²SCAN+rVV10": [0.24, 0.8, 4.1, 5.6, 6.7], "optB88-vdW": [0.31, 0.81, 4.1, 5.5, 6.6], "RPBE": [0.27, 0.78, 4.4, 5.8, 6.8], "bonds_at_the_saddle": "Rh–P 3.08 Å", "log10_prefactor": 12.6}, {"step": "PF3* → PF3(g)", "times": "2", "rev-vdW-DF2": [1.74, 1.74, -1.0, 2.0, 4.1], "r²SCAN+rVV10": [2.14, 2.14, -5.3, -1.6, 1.1], "optB88-vdW": [1.7, 1.7, -0.6, 2.3, 4.4], "RPBE": [1.19, 1.19, 4.8, 6.8, 8.2], "log10_prefactor": 17.3}, {"step": "RhCl* → Rh* + Cl*", "rev-vdW-DF2": [-0.08, 0.11, 11.4, 11.6, 11.8], "r²SCAN+rVV10": [-0.1, 0.11, 11.5, 11.7, 11.8], "optB88-vdW": [-0.09, 0.1, 11.5, 11.7, 11.8], "RPBE": [-0.07, 0.12, 11.4, 11.6, 11.7], "bonds_at_the_saddle": "Rh–Cl 2.81 Å", "log10_prefactor": 12.6}, {"step": "Al(CH3)* + Cl* → Al(CH3)Cl*", "times": "1/2", "rev-vdW-DF2": [0.06, 0.14, 10.9, 11.2, 11.4], "r²SCAN+rVV10": [0.17, 0.2, 10.3, 10.6, 10.9], "optB88-vdW": [-0.01, 0.1, 11.4, 11.5, 11.7], "RPBE": [-0.04, 0.1, 11.3, 11.5, 11.6], "bonds_at_the_saddle": "Al–Cl 2.71 Å", "log10_prefactor": 12.4}, {"step": "Al(CH3)Cl* + Cl* → Al(CH3)Cl2*", "times": "1/2", "note": "Its lowest proposed path had no saddle. Any further barrier is the height of a pose on that path over the lowest one.", "rev-vdW-DF2": [0.07, 0.09, 12.2, 12.4, 12.6], "r²SCAN+rVV10": [0.06, 0.06, 12.3, 12.5, 12.7], "optB88-vdW": [0.06, 0.09, 12.4, 12.6, 12.7], "RPBE": [0.1, 0.14, 11.9, 12.2, 12.4], "log10_prefactor": 13.2}, {"step": "Al(CH3)Cl2* → Al(CH3)Cl2(g)", "times": "1/2", "rev-vdW-DF2": [1.82, 1.82, -1.9, 1.3, 3.5], "r²SCAN+rVV10": [2.07, 2.07, -4.5, -0.9, 1.7], "optB88-vdW": [1.8, 1.8, -1.6, 1.5, 3.7], "RPBE": [0.76, 0.76, 9.4, 10.7, 11.5], "log10_prefactor": 17.3}, {"step": "Rh* → Rh(s)", "reaction_energy_eV": {"rev-vdW-DF2": -1.04, "r²SCAN+rVV10": -1.07, "optB88-vdW": -0.93, "RPBE": -0.76}}]}, {"dose": "Al(CH3)3", "sum": "1/2 Al(CH3)3(g) → 1/2 Al(CH3)* + 1/6 C2H2(g) + 2/3 CH4(g)", "steps": [{"step": "Al(CH3)3(g) → Al(CH3)3*", "times": "1/2", "rev-vdW-DF2": [-1.47, 0.0, 5.0, 4.9, 4.9], "r²SCAN+rVV10": [-1.67, 0.0, 5.0, 4.9, 4.9], "optB88-vdW": [-1.43, 0.0, 5.0, 4.9, 4.9], "RPBE": [-0.42, 0.0, 3.9, 3.4, 3.0]}, {"step": "Al(CH3)3* → Al(CH3)2* + CH3*", "times": "1/2", "rev-vdW-DF2": [-0.13, 0.0, 13.0, 13.1, 13.1], "r²SCAN+rVV10": [-0.29, 0.0, 13.0, 13.1, 13.1], "optB88-vdW": [-0.01, 0.03, 12.8, 12.8, 12.8], "RPBE": [-0.05, 0.02, 12.9, 12.9, 12.9], "bonds_at_the_saddle": "Al–C 3.10 Å", "log10_prefactor": 13.1}, {"step": "Al(CH3)2* → Al(CH3)* + CH3*", "times": "1/2", "rev-vdW-DF2": [-0.3, 10.3, 10.7, 11.0], "r²SCAN+rVV10": [-0.35, 0.29, 9.8, 10.3, 10.7], "optB88-vdW": [0.2, 10.8, 11.2, 11.4], "RPBE": [-0.24, 10.3, 10.7, 11.0], "bonds_at_the_saddle": "Al–C 2.70 Å", "log10_prefactor": 12.9}, {"step": "CH3* → CH2* + H*", "times": "1/3", "rev-vdW-DF2": [0.26, 0.64, 7.1, 8.1, 8.9], "r²SCAN+rVV10": [0.29, 0.7, 6.5, 7.6, 8.4], "optB88-vdW": [0.32, 0.71, 6.4, 7.5, 8.4], "RPBE": [0.34, 0.7, 6.5, 7.7, 8.5], "bonds_at_the_saddle": "C–H 1.73 Å", "log10_prefactor": 13.8}, {"step": "CH2* → CH* + H*", "times": "1/3", "rev-vdW-DF2": [-0.01, 0.64, 7.3, 8.3, 9.0], "r²SCAN+rVV10": [-0.1, 0.7, 6.7, 7.8, 8.6], "optB88-vdW": [-0.03, 0.65, 7.2, 8.2, 9.0], "RPBE": [0.1, 0.74, 6.2, 7.5, 8.3], "bonds_at_the_saddle": "C–H 1.68 Å", "log10_prefactor": 13.9}, {"step": "CH3* + H* → CH4*", "times": "2/3", "rev-vdW-DF2": [-0.16, 0.65, 6.6, 7.9, 8.8], "r²SCAN+rVV10": [0.01, 0.78, 5.1, 6.7, 7.8], "optB88-vdW": [-0.31, 0.62, 6.9, 8.2, 9.1], "RPBE": [-0.58, 0.51, 8.0, 9.1, 9.8], "bonds_at_the_saddle": "C–H 1.60 Å", "log10_prefactor": 13.6}, {"step": "CH4* → CH4(g)", "times": "2/3", "rev-vdW-DF2": [0.12, 0.12, 11.4, 11.4, 11.4], "r²SCAN+rVV10": [0.15, 0.15, 11.1, 11.2, 11.2], "optB88-vdW": [0.16, 0.16, 11.0, 11.1, 11.1], "RPBE": [-0.07, 0.0, 13.0, 13.1, 12.8], "log10_prefactor": 12.5}, {"step": "2 CH* → C2H2*", "times": "1/6", "rev-vdW-DF2": [-1.41, 0.62, 6.2, 7.4, 8.2], "r²SCAN+rVV10": [-1.43, 0.71, 5.2, 6.5, 7.5], "optB88-vdW": [-1.29, 0.72, 5.1, 6.4, 7.4], "RPBE": [-1.54, 0.56, 6.8, 7.9, 8.6], "bonds_at_the_saddle": "C–C 2.29 Å", "log10_prefactor": 12.8}, {"step": "C2H2* → C2H2(g)", "times": "1/6", "rev-vdW-DF2": [2.38, 2.38, -7.7, -3.4, -0.4], "r²SCAN+rVV10": [2.67, 2.67, -10.8, -6.0, -2.6], "optB88-vdW": [2.25, 2.25, -6.3, -2.3, 0.6], "RPBE": [1.7, 1.7, -0.5, 2.5, 4.7], "log10_prefactor": 17.5}]}]}, "competing_reactions": {"fastest_steps_of_each_reactant_and_ligand": {"RhCl(PF3)2*": [{"step": "RhCl(PF3)2* + Al(CH3)2* → Rh(PF3)2* + Al(CH3)2Cl*", "note": "Its top isn't a converged saddle, but is held where a learned potential's was.", "rev-vdW-DF2": [-0.94, 0.0, 13.0, 13.1, 13.1], "r²SCAN+rVV10": [-0.9, 0.0, 13.0, 13.1, 13.1], "optB88-vdW": [-1.0, 0.0, 13.0, 13.1, 13.1], "RPBE": [-0.97, 0.0, 13.0, 13.1, 13.1], "log10_prefactor": 13.1}, {"step": "RhCl(PF3)2* → Rh(PF3)2* + Cl*", "values": "as above"}, {"step": "RhCl(PF3)2* + Al* → Rh(PF3)2* + AlCl*", "rev-vdW-DF2": [-1.63, 0.16, 11.2, 11.4, 11.7], "r²SCAN+rVV10": [-1.73, 0.24, 10.3, 10.7, 11.0], "optB88-vdW": [-1.67, 0.15, 11.3, 11.5, 11.7], "RPBE": [-2.01, 0.24, 10.3, 10.7, 11.0], "bonds_at_the_saddle": "Rh–Cl 2.57 Å, Cl–Al 3.17 Å", "log10_prefactor": 12.8}, {"step": "RhCl(PF3)2* → RhCl(PF3)2(g)", "rev-vdW-DF2": [3.07, 3.07, -14.4, -8.8, -5.0], "r²SCAN+rVV10": [3.34, 3.34, -17.2, -11.2, -7.0], "optB88-vdW": [3.14, 3.14, -15.1, -9.4, -5.5], "RPBE": [1.56, 1.56, 1.8, 4.5, 6.4], "log10_prefactor": 18.2}], "Al(CH3)3*": [{"step": "Al(CH3)3* → Al(CH3)2* + CH3*", "values": "as above"}, {"step": "RhCl(PF3)2* + Al(CH3)3* → Rh(PF3)2* + Al(CH3)3Cl*", "note": "Its top isn't a converged saddle, but is held where a learned potential's was.", "rev-vdW-DF2": [-0.35, 0.13, 9.7, 10.0, 10.2], "r²SCAN+rVV10": [-0.42, 0.03, 10.8, 10.9, 10.9], "optB88-vdW": [-0.36, 0.18, 9.1, 9.5, 9.7], "RPBE": [-0.29, 0.44, 6.4, 7.2, 7.8], "log10_prefactor": 11.1}, {"step": "Al(CH3)3* → Al(CH3)3(g)", "rev-vdW-DF2": [1.47, 1.47, 2.9, 5.4, 7.2], "r²SCAN+rVV10": [1.67, 1.67, 0.7, 3.7, 5.7], "optB88-vdW": [1.43, 1.43, 3.3, 5.8, 7.5], "RPBE": [0.42, 0.42, 13.0, 13.1, 13.1], "log10_prefactor": 18.3}], "PF3*": [{"step": "PF3* → PF2* + F*", "rev-vdW-DF2": [-0.2, 0.94, 3.8, 5.5, 6.7], "r²SCAN+rVV10": [-0.13, 1.13, 1.7, 3.8, 5.2], "optB88-vdW": [-0.23, 0.86, 4.6, 6.1, 7.2], "RPBE": [-0.15, 1.02, 2.8, 4.7, 6.0], "bonds_at_the_saddle": "P–F 2.62 Å", "log10_prefactor": 13.7}, {"step": "PF3* → PF3(g)", "values": "as above"}], "CH3*": [{"step": "CH3* → CH2* + H*", "values": "as above"}, {"step": "CH3* → CH3(g)", "rev-vdW-DF2": [1.93, 1.93, -3.2, 0.2, 2.5], "r²SCAN+rVV10": [1.9, 1.9, -2.9, 0.4, 2.7], "optB88-vdW": [1.83, 1.83, -2.2, 1.0, 3.3], "RPBE": [1.36, 1.36, 2.9, 5.2, 6.8], "log10_prefactor": 17.1}]}, "the_precursor_alone": {"about": "One dose and purge of the precursor on the clean face at 400 °C, in rev-vdW-DF2's simulation.", "gases_given_off_less_taken_up_per_nm2": {"PF3(g)": 60, "RhCl(PF3)2(g)": -26, "AlCl3(g)": 7.3, "[RhCl(PF3)2]2(g)": -1.9, "AlF3(g)": 0.16, "Cl2(g)": 0.085}, "left_on_each_nm2": {"Cl*": 7.8, "Rh*": 0.53, "P*": 0.16}, "one_of_its_routes": "RhCl(PF3)2(g) → Rh(s) + 2 PF3(g) + Cl*", "steps": [{"step": "RhCl(PF3)2(g) → RhCl(PF3)2*", "rev-vdW-DF2": [-3.07, 0.0, -0.9, 1.1, 2.5], "r²SCAN+rVV10": [-3.34, 0.0, -2.0, 0.2, 1.8], "optB88-vdW": [-3.14, 0.0, -1.2, 0.9, 2.3], "RPBE": [-1.56, 0.0, 2.7, 3.6, 3.6]}, {"step": "RhCl(PF3)2* → Rh(PF3)2* + Cl*", "values": "as above"}, {"step": "Rh(PF3)2* → Rh(PF3)* + PF3*", "values": "as above"}, {"step": "Rh(PF3)* + Cl* → RhCl(PF3)*", "values": "as above"}, {"step": "RhCl(PF3)* → RhCl* + PF3*", "values": "as above"}, {"step": "PF3* → PF3(g)", "times": "2", "values": "as above"}, {"step": "RhCl* → Rh* + Cl*", "values": "as above"}, {"step": "Rh* → Rh(s)", "values": "as above"}]}, "by_thermodynamics": {"about": "Each reactant's most favourable overall reaction by itself or with the film, whatever its rate, among the calculated solids and this network's gases, by rev-vdW-DF2's free energy at 300 °C.", "[RhCl(PF3)2]2": {"reaction": "14/3 RhAl(s) + [RhCl(PF3)2]2(g) → 2/3 AlCl3(s) + 4 AlF3(s) + 28/9 Rh2P(s) + 4/9 RhP2(s)", "electronic energy, and free energy at 200, 300 and 400 °C with each gas at 1 bar, in eV": {"rev-vdW-DF2": [-19.89, -18.09, -17.72, -17.35], "r²SCAN+rVV10": [-21.54, -19.75, -19.38, -19.0], "optB88-vdW": [-21.25, -19.45, -19.08, -18.71], "RPBE": [-14.95, -13.16, -12.78, -12.41]}, "agreement": "The functionals agree on the sign at 300 °C, where they differ by up to 6.60 eV, or 38% of its mean size."}, "Al(CH3)3": {"reaction": "Al(CH3)3(g) → 1/4 Al4C3(s) + 9/4 CH4(g)", "electronic energy, and free energy at 200, 300 and 400 °C with each gas at 1 bar, in eV": {"rev-vdW-DF2": [-1.58, -1.92, -1.98, -2.05], "r²SCAN+rVV10": [-1.71, -2.04, -2.11, -2.17], "optB88-vdW": [-1.54, -1.87, -1.94, -2.01], "RPBE": [-1.28, -1.62, -1.69, -1.75]}, "agreement": "The functionals agree on the sign at 300 °C, where they differ by up to 0.42 eV, or 22% of its mean size."}}, "decomposition_in_the_gas": {"method": "Single points in Gaussian bases in our DFT code, on PBE0-D3(BJ) structures, for the single steps that a search with the learned potential OrbMol-v2 found likeliest. Saddles have transition-state theory's rates, and bonds that break without one a ceiling, from rejoining at every collision. The rates are for 10 Pa of the vapour in 100 Pa of N2, and are forward ones alone, so less is lost where the products rejoin. Surfaces, chains and routes of several steps aren't counted, and can be far faster. Against 5 measured rates of silanes' and aluminium alkyls' eliminations at high pressure, the rates were off by a mean factor of 18.1 in ωB97M-V, 19.8 in PBE0-D3(BJ) and 86.0 in r²SCAN-D4. As free-energy barriers, in ωB97M-V, 8 differences between them of over 0.2 eV (0.68 on average) were 29% off, and 100% had the right sign. So ωB97M-V missed our pass mark (tenfold, with differences under 50% off and 85% right in sign). No transition metal's rate was checked, nor the slowing at low pressure. These rates aren't in the simulation.", "[RhCl(PF3)2]2": {"fastest_at_400_°C": "Rh2Cl2(PF3)4 → Rh2Cl2(PF3)3 + PF3", "log10 of a ceiling on the calculated channels' forward rate per second at 200, 300 and 400 °C": {"ωB97M-V": [-3.0, 1.0, 3.8], "PBE0-D3(BJ)": [-5.1, -0.7, 2.4], "r²SCAN-D4": [-7.0, -2.3, 1.1], "ωB97M(2)": [-5.8, -1.3, 1.9]}, "notes_on_the_results": {"doubts": ["The splitting of Rh2Cl2(PF3)4 isn't counted as decomposition. In ωB97M-V, under 0.1% of the formula units in 10 Pa are single RhCl(PF3)2 at 100 °C, and 0.626% at 400 °C. The total lacks their reactions with each other, and the oligomers' own channels, but for a neutral ligand's loss."]}}, "Al(CH3)3": {"fastest_at_400_°C": "Al(CH3)3 → Al(CH3)2 + CH3", "log10 of a ceiling on the calculated channels' forward rate per second at 200, 300 and 400 °C": {"ωB97M-V": [-21.6, -14.8, -9.9], "PBE0-D3(BJ)": [-18.9, -12.6, -8.1], "r²SCAN-D4": [-17.6, -11.4, -7.1], "ωB97M(2)": [-21.1, -14.3, -9.6], "CCSD(T)": [-20.3, -13.7, -9.0]}}}}, "simulated_growth": {"about": "Simulated every 25 °C. Growth is the metal's atoms a nm² in the last cycle, and counts from 0.15. It's unlimited, as in chemical vapour deposition, if it's over 30 or if a dose of the precursor by itself still deposits over a quarter as much after 200 to 1,900 s of it, on the shared steps, which lack any traps or routes that this cycle's add. That deposit may then still be changing, by tenfold or more. What one reactant deposits otherwise is named at about that share, and etching is a net loss of the metal. Such rates assume an endless supply of gas. Self-limited growth needn't be saturated, since the cycle may clear the residues that stop a reactant by itself. A window is where growth is self-limited, the metal's share of the deposit is within 9 at.% of the film's, the precursor doesn't go on depositing with its residues, and no foreign solid is named. One is named only if it's favoured at the end of every dose (in unlimited growth, of the precursor's), among the elements and the incomplete set of compounds, nearly all binary, that were calculated. The face also has to hold over one atom a nm² of each of its foreign elements, even if only in whole ligands, so a solid may be favoured within a window too. Of several, the one that gains most for each of its atoms is named, though another may be more stable. Where the cycles swing, and no solid passes that test in all of them, one that passes it in over half of them is named. Wherever growth passed those tests as self-limited, up to five cycles were also run with the precursor's dose 100 times as long, and likewise with that of any co-reactant with Al or Zn. The precursor's part of a deposit is its metal, and that co-reactant's is all the rest. Unless that part was then under 4.5 atoms a nm², or under 7.5 times the usual growth, whole runs followed with the dose 10 and 100 times as long, and one that swings gives its mean. A rise from one length to the next is steep if each usual dose's length adds over 0.15 atoms a nm², and over a quarter of the usual growth. Growth doesn't count as self-limited where that part passes 45 atoms a nm² (80 for the precursor on a metal, with a co-reactant of Si or B, or with one of Al or Zn where the precursor alone deposits under 0.15) with or after a steep rise, even if it then levels off. Where the hundredfold dose gave under 45, but over 13.5 and over 22.5 times the usual growth, a dose 1,000 times as long was run too, which counts only if its own rise is steep. All those runs start from the clean face, which a longer dose can poison sooner, so a rise can be missed. The amounts are given up to 400 °C, and not for the further runs. All four functionals put every checked deposition from a halide, a carbonyl or RuO4 too far uphill, by about half of its enthalpy's mean size, so a lack of growth, or etching, may be false even where they agree.", "doubt": "Any metal from the precursor by itself grows at this compound face's rates, though it would soon cover the face, so such growth may be false. AlF3 leaves as fast as its vapour pressure in the model allows at 500 °C in r²SCAN+rVV10. That rate is an upper bound, and the pressure can be several powers of ten off, so any etching, onset or end of growth there is unsure. In rev-vdW-DF2 at 350 to 400 °C a dose converts or removes nearly all of the main solid in the one layer within reach, so with a deeper reach it might go on.", "rev-vdW-DF2": {"outcomes": {"50 °C": "no growth of RhAl, with solid C favoured", "75 to 250 °C": "self-limited growth, off the film's composition, with solid C favoured", "275 °C": "growth, off the film's composition, with solid C favoured; the deposit rises steeply with a longer dose of Al(CH3)3, to several layers", "300 °C": "growth, with solid C favoured; the deposit rises steeply with a longer dose of Al(CH3)3, to several layers", "325 °C": "unlimited growth, with solid C favoured", "350 °C": "unlimited growth, with solid C favoured; a dose converts or removes nearly all of the main solid within reach, so the amounts may depend on that assumed depth", "375 to 400 °C": "unlimited growth, off the film's composition, with solid C favoured; a dose converts or removes nearly all of the main solid within reach, so the amounts may depend on that assumed depth", "425 to 475 °C": "unlimited growth, off the film's composition, with solid C favoured; a dose converts or removes nearly all of the main solid within reach, so the amounts may depend on that assumed depth; the co-reactant by itself, from the clean face, goes on depositing its own metal", "500 to 525 °C": "unlimited growth, off the film's composition, with solid C favoured; a dose converts or removes nearly all of the main solid within reach, so the amounts may depend on that assumed depth", "550 to 650 °C": "unlimited growth, off the film's composition, with solid C favoured; the co-reactant by itself, from the clean face, goes on depositing its own metal"}, "°C": [100, 150, 200, 250, 300, 350, 400], "Rh in a cycle": [2.8, 14, 16, 16, 23, 79, 87], "Al in a cycle": [0.027, 0.023, 0.18, 2.0, 23, 100, 220], "Rh from the precursor alone": [0, 0, 0, 0, 0, 0.025, 0.21], "atoms from Al(CH3)3 alone, in one dose after a long exposure of the clean face": [0, 0, 0.025, 0.086, 0.56, 3.0, 13], "atoms a nm² in a cycle with longer doses of [RhCl(PF3)2]2": {"75 °C, where a longer dose's amounts are still changing": {"times as long": [1, 10, 100, 1000], "Rh": [0.96, 3.0, 23, 23], "Al": [0.04, 0, 0.37, 0.38]}, "100 °C": {"times as long": [1, 10, 100], "Rh": [2.8, 22, 22], "Al": [0.027, 0.38, 0.39]}}, "atoms a nm² in a cycle with longer doses of Al(CH3)3": {"275 °C": {"times as long": [1, 10, 100], "Rh": [14, 27, 32], "Al": [8.1, 44, 120]}, "300 °C": {"times as long": [1, 10, 100], "Rh": [23, 36, 39], "Al": [23, 92, 190]}}, "still_changing_in_the_last_cycle": "100 to 150 °C", "where_the_layer_swings_from_cycle_to_cycle_so_that_the_last_ones'_mean_is_given": "500 °C", "at_50_°C_where_the_cycles_give_no_growth": {"left_on_each_nm2": {"Al(CH3)*": 6.0, "Rh(PF3)*": 2.9, "P*": 0.9, "C2H2*": 0.24}, "most_limiting_step": "RhCl(PF3)* → RhCl* + PF3*, in the dose and purge of Al(CH3)3. Its barrier on the bare face is 0.82 eV. Made ten times faster both ways, it raises the growth a few cycles later from 0.025 to 0.62, the most of 13 tried that pile up no residue. Over the last 20 of 200 more cycles the mean growth is 0.27 with that haste, and 0.027 without."}}, "r²SCAN+rVV10": {"outcomes": {"50 to 75 °C": "no growth of RhAl, with solid C favoured", "100 to 300 °C": "self-limited growth, off the film's composition, with solid C favoured", "325 to 350 °C": "growth, with solid C favoured; the deposit rises steeply with a longer dose of Al(CH3)3, to several layers", "375 °C": "unlimited growth, off the film's composition, with solid C favoured", "400 to 450 °C": "unlimited growth, off the film's composition, with solid C favoured; a dose converts or removes nearly all of the main solid within reach, so the amounts may depend on that assumed depth", "475 to 550 °C": "unlimited growth, off the film's composition, with solid C favoured; a dose converts or removes nearly all of the main solid within reach, so the amounts may depend on that assumed depth; the co-reactant by itself, from the clean face, goes on depositing its own metal", "575 °C": "unlimited growth, off the film's composition, with solid C favoured; a dose converts or removes nearly all of the main solid within reach, so the amounts may depend on that assumed depth", "600 °C": "no growth of RhAl, with solid C favoured; the co-reactant by itself, from the clean face, goes on depositing its own metal", "625 to 650 °C": "unlimited growth, off the film's composition, with solid C favoured; the co-reactant by itself, from the clean face, goes on depositing its own metal"}, "°C": [100, 150, 200, 250, 300, 350, 400], "Rh in a cycle": [0.22, 4.7, 17, 18, 18, 26, 47], "Al in a cycle": [0.031, 0.36, 0.46, 1.1, 3.9, 27, 94], "Rh from the precursor alone": [0, 0, 0, 0.03, 0, 0, 0.011], "atoms from Al(CH3)3 alone, in one dose after a long exposure of the clean face": [0, 0, 0, 0.025, 0.18, 1.3, 5.9], "atoms a nm² in a cycle with longer doses of [RhCl(PF3)2]2": {"100 °C, where a longer dose's amounts are still changing": {"times as long": [1, 10, 100, 1000], "Rh": [0.22, 0.64, 17, 20], "Al": [0.031, 0.13, 0.27, 0.48]}, "125 °C": {"times as long": [1, 10, 100, 1000], "Rh": [0.66, 15, 20, 21], "Al": [0.38, 0.23, 0.39, 0.38]}}, "atoms a nm² in a cycle with longer doses of Al(CH3)3": {"325 °C": {"times as long": [1, 10, 100], "Rh": [14, 28, 34], "Al": [13, 65, 130]}, "350 °C": {"times as long": [1, 10, 100], "Rh": [26, 33, 36], "Al": [27, 92, 190]}}, "still_changing_in_the_last_cycle": "150, 550 and 600 °C", "at_75_°C_where_the_cycles_give_no_growth": {"left_on_each_nm2": {"Al(CH3)*": 6.6, "C2H2*": 3.0, "Rh(PF3)2*": 1.0, "H*": 0.21}, "most_limiting_step": "None was confirmed. Making PF3* → PF3(g) ten times faster both ways raises the growth a few cycles later from 0.043 to 0.15, the most of 15 tried that pile up no residue, but that gain fades. Over the last 20 of 200 more cycles the mean growth is 0.044 with that haste, and 0.037 without. No other step was followed so long."}}, "optB88-vdW": {"outcomes": {"50 °C": "self-limited growth, off the film's composition, with solid C favoured", "75 °C": "no growth of RhAl, with solid C favoured", "100 to 275 °C": "self-limited growth, off the film's composition, with solid C favoured", "300 to 325 °C": "self-limited growth, with solid C favoured", "350 to 475 °C": "unlimited growth, with solid C favoured; a dose converts or removes nearly all of the main solid within reach, so the amounts may depend on that assumed depth", "500 to 550 °C": "unlimited growth, with solid C favoured", "575 °C": "unlimited growth, off the film's composition, with solid C favoured", "600 to 625 °C": "unlimited growth, off the film's composition, with solid C favoured; the co-reactant by itself, from the clean face, goes on depositing its own metal", "650 °C": "no growth of RhAl, with solid C favoured; the co-reactant by itself, from the clean face, goes on depositing its own metal"}, "°C": [100, 150, 200, 250, 300, 350, 400], "Rh in a cycle": [0.68, 0.2, 1.5, 5.2, 14, 48, 52], "Al in a cycle": [0, 0.015, 0.073, 1.5, 14, 48, 53], "Rh from the precursor alone": [0, 0, 0, 0, 0, 0.032, 0.26], "atoms from Al(CH3)3 alone, in one dose after a long exposure of the clean face": [0, 0, 0, 0.011, 0.062, 0.027, 0.011], "atoms a nm² in a cycle with longer doses of [RhCl(PF3)2]2": {"100 °C": {"times as long": [1, 10, 100, 1000], "Rh": [0.68, 22, 22, 22], "Al": [0, 0.15, 0.15, 0.15]}, "125 °C, where a longer dose's amounts are still changing": {"times as long": [1, 10, 100], "Rh": [0.69, 0.96, 1.1], "Al": [0, 0, 0.021]}, "150 °C, where a longer dose's amounts are still changing": {"times as long": [1, 10, 100], "Rh": [0.2, 0.67, 0.38], "Al": [0.015, 0.016, 0]}, "175 °C, where a longer dose's amounts are still changing": {"times as long": [1, 10, 100], "Rh": [0.39, 0.35, 0.58], "Al": [0.035, 0.011, 0.016]}, "200 °C": {"times as long": [1, 10, 100], "Rh": [1.5, 0.85, 2.0], "Al": [0.073, 0.069, 0.076]}, "225 °C": {"times as long": [1, 10, 100], "Rh": [1.4, 3.0, 5.2], "Al": [0.33, 0.31, 0.34]}}, "still_changing_in_the_last_cycle": "50, 100 to 150, 200 and 575 to 650 °C", "earlier_cycles_that_did_grow_where_the_last_doesn't,_if_ten_or_more": {"75 °C": 46}}, "RPBE": {"outcomes": {"50 °C": "no growth of RhAl, with solid Rh2P favoured", "75 °C": "no growth of RhAl, with solid C favoured", "100 to 150 °C": "self-limited growth, off the film's composition, with solid C favoured", "175 °C": "no growth of RhAl, with solid C favoured", "200 to 375 °C": "self-limited growth, off the film's composition, with solid C favoured", "400 to 425 °C": "self-limited growth, with solid C favoured", "450 to 550 °C": "no growth of RhAl, with solid C favoured", "575 to 650 °C": "no growth of RhAl, with solid C favoured; the co-reactant by itself, from the clean face, goes on depositing its own metal"}, "°C": [100, 150, 200, 250, 300, 350, 400], "Rh in a cycle": [0.44, 0.36, 0.43, 2.9, 12, 12, 7.9], "Al in a cycle": [0, 0, 0.26, 0.55, 0.14, 2.0, 7.8], "Rh from the precursor alone": [0, 0, 0, 0.022, 0.0078, 0.041, 0.18], "atoms a nm² in a cycle with longer doses of [RhCl(PF3)2]2": {"100 °C": {"times as long": [1, 10, 100], "Rh": [0.44, 0.81, 6.2]}, "125 °C, where a longer dose's amounts are still changing": {"times as long": [1, 10, 100], "Rh": [2.0, 3.6, 13]}, "150 °C, where a longer dose's amounts are still changing": {"times as long": [1, 10, 100], "Rh": [0.36, 0.33, 0.52]}, "200 °C": {"times as long": [1, 10, 100], "Rh": [0.43, 1.5, 4.9], "Al": [0.26, 0, 0]}, "225 °C": {"times as long": [1, 10, 100], "Rh": [0.87, 5.3, 7.5], "Al": [0.2, 0, 0]}}, "atoms a nm² in a cycle with longer doses of Al(CH3)3": {"225 °C": {"times as long": [1, 10, 100], "Rh": [0.87, 1.3, 1.7], "Al": [0.2, 1.1, 1.7]}}, "still_changing_in_the_last_cycle": "125 to 150, 450, 500 and 650 °C", "earlier_cycles_that_did_grow_where_the_last_doesn't,_if_ten_or_more": {"175 °C": 28}, "at_75_°C_where_the_cycles_give_no_growth": {"left_on_each_nm2": {"Al(CH3)*": 4.9, "Rh(PF3)*": 3.4, "Rh*": 0.16}, "most_limiting_step": "Rh(PF3)* → Rh* + PF3*, in the dose and purge of Al(CH3)3. Its barrier on the bare face is 1.08 eV. Made ten times faster both ways, it raises the growth a few cycles later from 0.039 to 0.37, the most of 19 tried that pile up no residue. Over the last 20 of 200 more cycles the mean growth is 0.37 with that haste, and 0.039 without. It makes a bare adatom, which real growth may not need."}}, "rev-vdW-DF2, if every adsorbate crowds every other": {"50 °C": "no growth of RhAl", "75 to 125 °C": "no growth of RhAl, with solid C favoured", "150 to 250 °C": "no growth of RhAl", "275 to 375 °C": "no growth of RhAl, with solid C favoured", "400 °C": "unlimited growth, off the film's composition, with solid C favoured", "425 °C": "self-limited growth, with solid C favoured", "450 °C": "growth, with solid C favoured; the deposit rises steeply with a longer dose of Al(CH3)3, to several layers", "475 °C": "unlimited growth, off the film's composition, with solid C favoured", "500 to 575 °C": "unlimited growth, off the film's composition, with solid Rh2P favoured; a dose converts or removes nearly all of the main solid within reach, so the amounts may depend on that assumed depth", "600 °C": "unlimited growth, off the film's composition, with solid Rh2P favoured", "625 to 650 °C": "unlimited growth, off the film's composition, with solid C favoured"}, "rev-vdW-DF2, if a metal atom can join or leave the film with one halogen, as at a kink": {"50 °C": "no growth of RhAl, with solid C favoured", "75 to 250 °C": "self-limited growth, off the film's composition, with solid C favoured", "275 °C": "growth, off the film's composition, with solid C favoured; the deposit rises steeply with a longer dose of Al(CH3)3, to several layers", "300 °C": "growth, with solid C favoured; the deposit rises steeply with a longer dose of Al(CH3)3, to several layers", "325 °C": "unlimited growth, with solid C favoured", "350 °C": "unlimited growth, with solid C favoured; a dose converts or removes nearly all of the main solid within reach, so the amounts may depend on that assumed depth", "375 to 400 °C": "unlimited growth, off the film's composition, with solid C favoured; a dose converts or removes nearly all of the main solid within reach, so the amounts may depend on that assumed depth", "425 to 475 °C": "unlimited growth, off the film's composition, with solid C favoured; a dose converts or removes nearly all of the main solid within reach, so the amounts may depend on that assumed depth; the co-reactant by itself, from the clean face, goes on depositing its own metal", "500 to 525 °C": "unlimited growth, off the film's composition, with solid C favoured; a dose converts or removes nearly all of the main solid within reach, so the amounts may depend on that assumed depth", "550 to 650 °C": "unlimited growth, off the film's composition, with solid C favoured; the co-reactant by itself, from the clean face, goes on depositing its own metal"}}, "one_simulated_cycle": {"about": "Cycle 100 of rev-vdW-DF2's simulation at 200 °C, on each nm². Only the largest amounts are given.", "doses": [{"dose": "[RhCl(PF3)2]2", "gases_given_off_less_taken_up": {"PF3(g)": 32, "[RhCl(PF3)2]2(g)": -6.9, "RhCl(PF3)2(g)": -2.2, "H2(g)": 1.4, "Al(CH3)2Cl(g)": 1.1, "Al(CH3)Cl2(g)": 1.1, "C2H2(g)": 0.96}, "left_after_its_purge": {"C2*": 3.9, "AlCl3*": 2.8, "Cl*": 1.8, "Rh*": 0.093, "P*": 0.063}, "change_in_solids": {"Rh(s)": 16, "RhAl(s)": 0.094}}, {"dose": "Al(CH3)3", "gases_given_off_less_taken_up": {"Al(CH3)3(g)": -12, "CH4(g)": 8.5, "Al(CH3)2Cl(g)": 7.1, "C2H2(g)": 1.8, "Al(CH3)Cl2(g)": 1.5, "C2H4(g)": 0.9, "H2(g)": 0.35}, "left_after_its_purge": {"Al(CH3)*": 6.0, "C2*": 4.0, "Rh*": 0.093, "P*": 0.063}, "change_in_solids": {"RhAl(s)": 0.083, "Rh(s)": -0.083}}]}, "simulated_window_up_to_400_°C": {"rev-vdW-DF2": "none", "r²SCAN+rVV10": "none", "optB88-vdW": "none", "RPBE": "none", "agreement": "No functional has one.", "rev-vdW-DF2, if every adsorbate crowds every other": "none", "rev-vdW-DF2, if a metal atom can join or leave the film with one halogen, as at a kink": "none", "self-limited growth, without the window's other conditions": {"rev-vdW-DF2": "75 to 250 °C", "r²SCAN+rVV10": "100 to 300 °C", "optB88-vdW": "50 and 100 to 325 °C", "RPBE": "100 to 150 and 200 to 400 °C"}}}